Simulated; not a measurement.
{"formula": "Nd(IO3)3", "space_group": "P2_1/c", "property": "point defect", "of": {"defect": "La on Nd's site"}, "method": {"name": "r²SCAN supercell at one k-point, searched from several starting structures in PBEsol, corrected for its size, and set against HSE06's band edges", "program": "VASP 6.6.1, with our DFT code for the band edges and the permittivity, and pydefect 0.10.1 for the correction"}, "notes": ["Charges from +2 to −2 were calculated, in a supercell of 104 atoms whose images lie 10.7 Å apart. There, at one mean-value k-point, away from Γ, VASP relaxed 17 defect structures with PBEsol, and then, with r²SCAN, the best at each charge that the defect held. A relaxation stops, often at its first step in the second functional, once it is predicted to gain under 4 meV more in the first or 8 meV in the second, and that gain is counted. One that runs out of steps may have up to 50 meV left. The size correction (after Kumagai and Oba) uses a static permittivity of 8.8 to 15.2 by axis.", "Where La has a partly filled d or f shell, its levels are less sure, since r²SCAN misplaces such a shell.", "An electron that might trap itself beside it wasn't sought. This La has no valence electron left to give once the defect's charge is 0, so at +2 the further holes are on the host's atoms. Only the nearest neighbours are listed, so longer bonds may be left out. HSE06 often makes so wide a gap too narrow, by a few tenths of an eV or, in the widest, by over 2 eV, so levels may lie further from one edge or both than is given, and one just inside the true gap may be missed. The edges' error also passes into the formation energies of charged states, and of those with a shallow or localised carrier.", "The remaining notes are on the crystal's structure and ground state.", "Nd is calculated as trivalent, with its 4f electrons held in the core, so their moment and levels are left out. Its PAW file is pslibrary's, regenerated with an added f projector that was set by agreement with VASP.", "The gap in r²SCAN is usually too narrow, but the 4f levels that are left out, above all Pr's and Tb's, can really lie inside a wide gap, and make the real one narrower still.", "The ground state's values with spin–orbit coupling are our DFT code's without it, plus the changes that VASP finds in r²SCAN, since our DFT code can't add it with our PAW files that hold 4f electrons in the core."], "caution": "Some of these results are doubtful; see the notes after them.", "structure": {"cell": {"a": 8.866, "b": 5.947, "c": 16.839, "beta": 114.56}, "sites": [["Nd", "4e", 0.1396, 0.2313, 0.0996], ["I", "4e", 0.0703, 0.1863, 0.3507], ["I", "4e", 0.3591, 0.6393, 0.5225], ["I", "4e", 0.4168, 0.5916, 0.801], ["O", "4e", 0.0609, 0.0528, 0.703], ["O", "4e", 0.0931, 0.0894, 0.458], ["O", "4e", 0.0952, 0.609, 0.67], ["O", "4e", 0.1349, 0.5975, 0.4911], ["O", "4e", 0.3338, 0.5892, 0.8829], ["O", "4e", 0.3428, 0.1834, 0.2548], ["O", "4e", 0.3595, 0.0859, 0.9471], ["O", "4e", 0.3702, 0.5003, 0.1329], ["O", "4e", 0.4028, 0.0304, 0.1194]], "relaxed_in": "r²SCAN", "starting_structure": "a calculated one from the Materials Project"}, "values": {"host_band_gap_eV": 4.91, "stable_charges": [0], "further_charges_may_be_stable": true, "transition_levels": [], "formation_energy_with_fermi_level_at_valence_band_top_eV": {"0": -0.01}, "formation_energy_with_fermi_level_in_mid_gap_eV": -0.01, "growth_for_these_energies": {"chemical_potentials_from_elements_at_0_K_eV": {"La": -9.89, "Nd": -9.66}, "in_equilibrium_with": ["I₂ gas at 1000 K and 1 bar", "solid Nd₃IO₈ (structure by analogy)", "solid La₃IO₈ (structure by analogy)"]}}, "ground_state": {"method": "r²SCAN", "program": "our DFT code", "energy_above_hull_meV_per_atom": 0, "magnetic_order_without_4f_moments": "none"}, "notes_on_the_results": {"notes": ["Aligned by the mean electrostatic potential, HSE06's valence-band top lies 0.66 eV below r²SCAN's, and its conduction-band bottom 0.35 eV above r²SCAN's, whose gap is 3.90 eV with the supercell's settings. These values leave out spin–orbit coupling, which narrows the ground state's gap by 0.09 eV. The 4f electrons of Nd are held in the core, so any band edge, level or trapping that they would bring is left out. Unless it is said below, a deep level stays put while those edges move, so its depth changes by that edge's shift.", "At a charge of 0, it has 9 O at 2.44 to 2.85 Å, where Nd had 9 O at 2.41 to 2.84 Å. At a charge of +2, it has 9 O at 2.42 to 2.78 Å, where Nd had 9 O at 2.41 to 2.84 Å, and one O atom has moved 1.3 Å off its site, and two O have formed a bond of 1.47 Å.", "By these energies the crystal can't form from I₂ and O₂ at 1000 K and 1 bar (−1.06 eV for I and −1.10 eV for O), so the growth that needs the least of those gases is taken, whether or not it is the best. The competing phases have Nd only as trivalent, so a real phase with another valence could raise the defect's least cost.", "The following capture's numbers are only for information, and aren't settled, since the energy of one of its two charges isn't. At a charge of +1 the defect can capture an electron from the conduction-band bottom, which frees 4.37 eV. The atoms then move, by 3.9 amu^½ Å in mass-weighted distance, and give 1.34 eV to phonons, so the emission peaks at 3.03 eV. Of that relaxation, 0.26 eV is the correction for the cell's size, mostly for the ions' polarisation beyond it. The motion and its forces are only those within the cell. By the forces that set off that motion, the phonons' mean energy is 51 meV, and so the Huang–Rhys factor is 27. That makes the band 0.61 eV wide at half its height in the cold, and 0.71 eV at 300 K. The two states' parabolas cross 1.7 eV up, which is the classical barrier to capture without light. Any error in HSE06's gap passes into these energies. This capture is at the level (+1/0), 0.53 eV above the valence-band top and 4.37 eV below the conduction-band bottom. That isn't among the levels above, since the state at a charge of +1 misses being stable by 0.13 eV where it comes nearest. In that state the hole traps itself. It is shared by two O, which close from 2.63 to 2.31 Å and hold 55% and 29% of its orbital. Another bond of 2.34 Å, between one I and one O, lengthens by 0.27 Å.", "At a charge of +2, but for the move of the valence-band top to HSE06's, holes are bound hardly more deeply than in the perfect crystal, if at all, and may lie on the host. So that charge isn't counted. The charge +1 misses being stable by 0.13 eV. But its hole is taken to move with the valence-band top from r²SCAN to HSE06, which adds 0.66 eV, while those at +2 aren't, in much the same structure. So it may be stable, and its energy and levels aren't settled. Whether a charge more positive than 0 is stable isn't known, since that turns on an energy that this method can't give.", "These numbers aren't settled, and are only for information. With the Fermi level at the valence-band top, the formation energy came out at −1.34 eV at a charge of +2 and −0.55 eV at +1. A localised carrier's energy is from an orbital of the distorted cell without it, and moves with its band edge from r²SCAN to HSE06. Counted from the valence-band top, the runs put the level (+2/0) at 0.66 eV.", "When neutral it costs about nothing, so it mixes freely with the host."], "on_the_method": {"known_error": "This sort of defect wasn't checked systematically, but donors' levels deeper than 0.1 eV were 0.4 eV from measured ones on average, and anion vacancies' 0.6 eV; formation energies were 0.5 eV off for Schottky and Frenkel pairs, nearly all in halides, and a like calculation of neutral oxygen vacancies was 0.8 eV off."}}, "run_times": {"this_property": ["Our DFT code, r²SCAN single point (52 atoms, 12 k-points): 10 s on 16 vCPUs (AMD EPYC).", "Our DFT code, HSE06 single point with band energies (52 atoms, 8 k-points, bands at 2 k-points): 5.0 min on 32 vCPUs (Intel Xeon).", "Our DFT code, r²SCAN single point with band energies (52 atoms, 30 k-points, bands at 4 k-points): 18 s on 16 vCPUs (Intel Xeon).", "Our DFT code, r²SCAN DFPT Γ-point phonons, permittivity and Born charges with their ground state (52 atoms, 12 k-points, 48-point k-mesh for the field's response in a reduced basis): 86 min on 16 vCPUs (AMD EPYC).", "pydefect, finite-size charge corrections, 23 runs: 3 to 8 s each on 4 vCPUs, summing to 87 s.", "Its runs, timed or not, include those on the perfect crystal, and any on an element, but not those behind its hull of competing phases."]}}